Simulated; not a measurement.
{"material": "I4/m XeIF₇(001) on I-42m Cu₂ZnGeS₄(001)", "family": "junctions of semiconductors and insulators", "design": {"substrate": "Cu2ZnGeS4", "film": "XeIF7", "fit": 1}, "method": "One abrupt interface between two stoichiometric slabs in vacuum, at 0 K, with the film strained to the substrate. Indices are on the axes of each space group's standard setting. Each crystal was relaxed beforehand in r²SCAN+rVV10 in VASP. The learned potential PET-MAD ranked its faces and endings, and with D3 chose the arrangement, and but for magnetic metals and some other magnets set the film's thinning and inner displacements and each slab's far face, which DFT holds as they are. r²SCAN+rVV10 in our DFT code (PAW, 480 eV, dipole correction) relaxed up to 6 Å on each side of the interface, and the same atoms of each slab alone, for up to three pairs of endings. The values are those of the pair with the highest work of separation less the cost of its two cuts, which is the potential's less what the bare slabs gain in DFT. Band edges are those of the unstrained bulk crystals in HSE06, plus any spin–orbit shift from r²SCAN in VASP, lined up by the atoms' potentials in each slab's middle, and followed to the interface along any field there.", "check_against_measurements": {"summary": "The valence offsets were compared with published measurements on 103 pairs, whatever face was measured, and the conduction offsets on 40, many of them derived from measured gaps. They were 0.91 and 0.93 eV off (root mean square). Half of the valence offsets were within 0.38 eV, but 19 missed by over 1 eV, and the worst by 3.9 eV. Sorted afterwards, those with a face that is said to be made neutral by a partly filled plane, or with a warning of a field, did no better than predicting no change, and those with a gap of over 6 eV were about 1.2 eV off. The work and the dipole are unchecked. About a fifth of the library was added after this comparison: most of its magnets, ordered alloys and semimetals, every crystal of over 24 atoms, and those with Pr, Nd or a noble gas.", "properties": {"valence offset": {"bar": "missed, with a mean error in a change of 0.92 eV, against a bar of 0.35 and 1.76 for predicting no change", "least_change_taken_as_resolved": "0.95 eV"}, "conduction offset": {"bar": "missed, with a mean error in a change of 0.70 eV, against a bar of 0.35 and 1.42 for predicting no change", "least_change_taken_as_resolved": "0.95 eV"}}}, "warnings": ["Nothing tests whether the two crystals would react, or whether this interface could be grown. Other faces, endings or oxygen contents can give very different values."], "caution": "Some of these results are doubtful; see the notes after them.", "substrate": {"formula": "Cu2ZnGeS4", "space_group": "I-42m", "lattice_lengths_A": [5.262, 5.262, 10.58], "face": "(001)", "cells_in_the_ending": 1, "outer_planes_before_relaxing": "Cu, S₂ at 1.3 Å, ZnGe at 2.6 Å", "hse06_gap_eV": 1.66, "r2scan_rvv10_gap_without_spin_orbit_coupling_eV": 0.8, "spin_orbit_coupling_included": true, "bare_ionisation_energy_eV": 5.42, "bare_electron_affinity_eV": 3.75}, "film": {"formula": "XeIF7", "space_group": "I4/m", "lattice_lengths_A": [7.415, 7.415, 10.536], "face": "(001)", "cells_in_the_ending": 1, "outer_planes_before_relaxing": "F, F₄ at 1.5 Å, I at 1.8 Å", "note": "The lattice lengths are the unstrained crystal's, and the bare levels the strained film's.", "hse06_gap_eV": 4.69, "r2scan_rvv10_gap_without_spin_orbit_coupling_eV": 3.56, "spin_orbit_coupling_included": true, "bare_ionisation_energy_eV": 10.24, "bare_electron_affinity_eV": 5.54}, "fit": "1 cell of XeIF₇(001) on 2 of Cu₂ZnGeS₄(001), with [010] along [110], in 55.4 Å² and 152 atoms; the film is strained by +0.4% and +0.4% in the plane and −0.1% along its normal", "values": {"valence_offset_eV": -3.43, "conduction_offset_eV": -0.4, "work_of_separation_J_per_m2": 0.14, "shortest_distance_across_A": 2.51, "interface_dipole_eV": 1.39, "alignment": "staggered (type II), with the lower conduction edge in XeIF₇ and the higher valence edge in Cu₂ZnGeS₄"}, "standard_errors": {"valence_offset_eV": 0.2, "conduction_offset_eV": 0.2, "interface_dipole_eV": 0.2}, "definitions": {"valence_offset_eV": "The film's valence edge less the substrate's.", "conduction_offset_eV": "The film's conduction edge less the substrate's.", "work_of_separation_J_per_m2": "The energy to part the interface into two relaxed slabs, with the film still strained.", "shortest_distance_across_A": "The shortest distance between an atom of the substrate and one of the film.", "interface_dipole_eV": "How far joining raises the film's levels against the substrate's, from where a common vacuum level puts them.", "standard_errors": "Rough allowances for tied endings, a field in a slab, charge in r²SCAN's bands or a semimetal's gap on the k-mesh. They aren't statistical, and leave out the method's own error."}, "search": ["the learned potential PET-MAD, with D3's dispersion, relaxed 32 placings, and has a work of separation of 0.32 J/m² for this one", "Cu₂ZnGeS₄ ends, before relaxing and in one cell of its face, in Cu, S₂ at 1.3 Å, ZnGe at 2.6 Å", "XeIF₇ ends, before relaxing and in one cell of its face, in F, F₄ at 1.5 Å, I at 1.8 Å"], "other_endings": [], "bonding": "shortest distance across 2.51 Å (F–Cu, the film's atom first); contacts within 1.17 times their covalent radii and 0.7 Å of both atoms' shortest: none", "structure": {"cell_A": [[5.262, 5.262, 0.0], [-5.262, 5.262, 0.0], [0.0, 0.0, 64.0]], "symbols": "Cu S S Zn Ge S S Cu Cu S S Zn Ge S S Cu Cu S S Zn Ge S S Cu Cu S S Zn Ge S S Cu Cu S S Zn Ge S S Cu Cu S S Zn Ge S S Cu Cu S S Zn Ge S S Cu Cu S S Zn Ge S S Cu Cu S S Zn Ge S S Cu Cu S S Zn Ge S S Cu F F F F F I Xe Xe F F F F F I F F F F F F F F I F Xe Xe F F F F F I F F F F F F F F I F Xe Xe F F F F F I F F F F F F F F I F Xe Xe F F F F I F F F F F", "substrate_atoms": 80, "positions_from_the_learned_potential_A": [[-2.64, 5.27, 7.01], [1.22, 1.54, 7.27], [-1.23, 9.0, 7.27], [-0.0, 0.0, 8.6], [2.63, 2.63, 8.65], [1.36, 3.93, 10.0], [-1.36, 6.61, 10.0], [0.0, 2.63, 11.28], [-2.63, 5.27, 11.3], [3.99, 3.99, 12.6], [1.28, 1.28, 12.6], [2.63, 2.63, 13.94], [0.0, 0.0, 13.94], [-1.28, 6.54, 15.29], [1.28, 3.99, 15.29], [-2.63, 5.26, 16.59], [0.0, 2.63, 16.59], [1.36, 1.36, 17.89], [3.91, 3.91, 17.89], [0.0, 0.0, 19.23], [2.63, 2.63, 19.23], [1.36, 3.91, 20.58], [-1.36, 6.62, 20.58], [0.0, 2.63, 21.88], [-2.63, 5.26, 21.88], [3.99, 3.99, 23.18], [1.28, 1.28, 23.18], [2.63, 2.63, 24.52], [0.0, 0.0, 24.52], [-1.28, 6.54, 25.87], [1.28, 3.99, 25.87], [-2.63, 5.26, 27.17], [0.01, 2.62, 27.2], [-3.9, 6.59, 28.47], [3.9, 3.91, 28.47], [0.0, 10.51, 29.89], [-2.62, 7.87, 29.84], [1.23, 3.74, 31.18], [-1.21, 6.76, 31.18], [2.65, 5.26, 31.48], [2.62, 5.27, 7.01], [1.22, 6.8, 7.27], [-1.23, 3.74, 7.27], [-0.0, 5.27, 8.6], [-2.63, 2.63, 8.65], [-3.9, 3.93, 10.0], [3.9, 6.61, 10.0], [0.0, 7.89, 11.28], [2.63, 5.27, 11.3], [-1.28, 3.99, 12.6], [1.28, 6.54, 12.6], [-2.63, 2.63, 13.94], [0.0, 5.26, 13.94], [-1.28, 1.28, 15.29], [-3.99, 3.99, 15.29], [2.63, 5.26, 16.59], [0.0, 7.89, 16.59], [1.36, 6.62, 17.89], [-1.36, 3.91, 17.89], [0.0, 5.26, 19.23], [-2.63, 2.63, 19.23], [-3.91, 3.91, 20.58], [-1.36, 1.36, 20.58], [0.0, 7.89, 21.88], [2.63, 5.26, 21.88], [-1.28, 3.99, 23.18], [1.28, 6.54, 23.18], [-2.63, 2.63, 24.52], [0.0, 5.26, 24.52], [-1.28, 1.28, 25.87], [-3.99, 3.99, 25.87], [2.64, 5.25, 27.17], [-0.0, 7.9, 27.19], [1.36, 6.6, 28.45], [-1.35, 3.92, 28.45], [0.0, 5.26, 29.86], [-2.64, 2.64, 29.81], [1.25, 9.0, 31.18], [-1.23, 1.55, 31.17], [-2.67, 5.31, 31.73], [1.07, 6.33, 56.99], [2.76, 5.49, 55.42], [1.91, 8.03, 55.42], [-0.63, 7.17, 55.43], [0.23, 4.63, 55.43], [1.06, 6.33, 55.13], [-1.56, 8.96, 52.83], [-1.55, 3.7, 52.84], [0.31, 8.19, 52.83], [1.82, 4.45, 52.84], [-0.81, 5.58, 52.85], [2.95, 7.08, 52.86], [-4.18, 6.32, 51.61], [1.07, 6.33, 50.65], [-0.57, 7.26, 50.33], [0.12, 4.69, 50.33], [2.71, 5.38, 50.33], [2.02, 7.96, 50.33], [-2.55, 5.39, 50.05], [2.02, 2.69, 50.05], [-0.56, 2.0, 50.06], [0.14, 9.95, 50.07], [-4.19, 6.32, 49.73], [1.08, 6.32, 48.79], [-1.57, 3.68, 47.55], [-1.57, 8.95, 47.54], [0.3, 2.87, 47.54], [-3.43, 4.49, 47.54], [4.51, 5.54, 47.55], [-2.39, 7.09, 47.54], [1.08, 6.32, 46.31], [-4.2, 6.31, 45.37], [-0.61, 1.88, 45.04], [0.25, 9.89, 45.03], [-2.51, 5.5, 45.03], [1.9, 2.73, 45.04], [2.75, 5.49, 44.8], [1.92, 7.99, 44.79], [-0.61, 7.14, 44.8], [0.24, 4.64, 44.8], [1.07, 6.32, 44.47], [-4.19, 6.32, 43.53], [-1.57, 8.94, 42.29], [-1.57, 3.69, 42.28], [0.3, 8.13, 42.28], [1.83, 4.49, 42.28], [-0.75, 5.54, 42.29], [2.87, 7.09, 42.28], [-4.18, 6.32, 41.05], [1.07, 6.31, 40.11], [-0.57, 7.25, 39.76], [0.13, 4.68, 39.75], [2.7, 5.38, 39.76], [2.0, 7.95, 39.76], [-2.56, 5.36, 39.49], [2.02, 2.69, 39.48], [-0.57, 2.01, 39.51], [0.12, 9.94, 39.51], [-4.2, 6.32, 39.19], [1.07, 6.32, 38.22], [-1.56, 3.69, 37.01], [-1.56, 8.93, 37.01], [0.32, 2.87, 36.97], [-3.44, 4.5, 36.94], [4.51, 5.55, 36.97], [-2.35, 7.05, 36.94], [1.04, 1.06, 34.9], [-0.69, 1.79, 34.55], [0.29, 9.86, 34.47], [-2.5, 5.56, 34.41], [1.77, 2.8, 34.54], [1.01, 1.12, 32.97]], "relaxed_positions_A": [[-2.64, 5.27, 7.01], [1.22, 1.54, 7.27], [-1.23, 9.0, 7.27], [-0.0, 0.0, 8.6], [2.63, 2.63, 8.65], [1.36, 3.93, 10.0], [-1.36, 6.61, 10.0], [0.0, 2.63, 11.28], [-2.63, 5.27, 11.3], [3.99, 3.99, 12.6], [1.28, 1.28, 12.6], [2.63, 2.63, 13.94], [0.0, 0.0, 13.94], [-1.28, 6.54, 15.29], [1.28, 3.99, 15.29], [-2.63, 5.26, 16.59], [0.0, 2.63, 16.59], [1.36, 1.36, 17.89], [3.91, 3.91, 17.89], [0.0, 0.0, 19.23], [2.63, 2.63, 19.23], [1.36, 3.91, 20.58], [-1.36, 6.62, 20.58], [0.0, 2.63, 21.88], [-2.63, 5.26, 21.88], [3.99, 3.99, 23.18], [1.28, 1.28, 23.18], [2.63, 2.63, 24.52], [0.0, 0.0, 24.52], [-1.28, 6.54, 25.87], [1.28, 3.99, 25.87], [-2.63, 5.27, 27.16], [0.01, 2.63, 27.18], [-3.9, 6.6, 28.47], [3.91, 3.92, 28.47], [0.01, 10.52, 29.87], [-2.63, 7.89, 29.83], [1.22, 3.74, 31.19], [-1.2, 6.79, 31.2], [2.64, 5.27, 31.49], [2.62, 5.27, 7.01], [1.22, 6.8, 7.27], [-1.23, 3.74, 7.27], [-0.0, 5.27, 8.6], [-2.63, 2.63, 8.65], [-3.9, 3.93, 10.0], [3.9, 6.61, 10.0], [0.0, 7.89, 11.28], [2.63, 5.27, 11.3], [-1.28, 3.99, 12.6], [1.28, 6.54, 12.6], [-2.63, 2.63, 13.94], [0.0, 5.26, 13.94], [-1.28, 1.28, 15.29], [-3.99, 3.99, 15.29], [2.63, 5.26, 16.59], [0.0, 7.89, 16.59], [1.36, 6.62, 17.89], [-1.36, 3.91, 17.89], [0.0, 5.26, 19.23], [-2.63, 2.63, 19.23], [-3.91, 3.91, 20.58], [-1.36, 1.36, 20.58], [0.0, 7.89, 21.88], [2.63, 5.26, 21.88], [-1.28, 3.99, 23.18], [1.28, 6.54, 23.18], [-2.63, 2.63, 24.52], [0.0, 5.26, 24.52], [-1.28, 1.28, 25.87], [-3.99, 3.99, 25.87], [2.64, 5.25, 27.16], [-0.0, 7.9, 27.18], [1.36, 6.6, 28.44], [-1.36, 3.92, 28.45], [-0.0, 5.26, 29.85], [-2.64, 2.63, 29.79], [1.24, 8.98, 31.18], [-1.23, 1.54, 31.17], [-2.6, 5.24, 31.53], [1.06, 6.33, 57.0], [2.75, 5.5, 55.43], [1.9, 8.03, 55.43], [-0.64, 7.17, 55.44], [0.22, 4.63, 55.44], [1.05, 6.33, 55.14], [-1.57, 8.96, 52.84], [-1.56, 3.7, 52.85], [0.31, 8.19, 52.84], [1.81, 4.45, 52.85], [-0.82, 5.59, 52.86], [2.95, 7.08, 52.87], [-4.19, 6.32, 51.62], [1.07, 6.33, 50.66], [-0.57, 7.26, 50.34], [0.12, 4.69, 50.34], [2.7, 5.38, 50.34], [2.01, 7.96, 50.34], [-2.55, 5.39, 50.07], [2.01, 2.69, 50.06], [-0.56, 2.0, 50.07], [0.13, 9.95, 50.08], [-4.2, 6.32, 49.74], [1.07, 6.32, 48.8], [-1.58, 3.68, 47.56], [-1.58, 8.95, 47.55], [0.29, 2.87, 47.56], [-3.43, 4.49, 47.55], [4.51, 5.54, 47.56], [-2.4, 7.09, 47.55], [1.07, 6.33, 46.32], [-4.2, 6.31, 45.38], [-0.62, 1.88, 45.06], [0.24, 9.89, 45.04], [-2.52, 5.5, 45.05], [1.89, 2.73, 45.06], [2.74, 5.49, 44.81], [1.91, 7.99, 44.8], [-0.62, 7.14, 44.81], [0.24, 4.64, 44.81], [1.07, 6.32, 44.48], [-4.19, 6.32, 43.54], [-1.58, 8.95, 42.3], [-1.58, 3.69, 42.29], [0.29, 8.13, 42.29], [1.83, 4.49, 42.29], [-0.76, 5.54, 42.3], [2.86, 7.09, 42.29], [-4.19, 6.33, 41.06], [1.06, 6.31, 40.12], [-0.56, 7.25, 39.78], [0.12, 4.69, 39.79], [2.68, 5.38, 39.78], [1.99, 7.94, 39.78], [-2.58, 5.38, 39.54], [2.0, 2.68, 39.54], [-0.56, 2.0, 39.56], [0.12, 9.96, 39.56], [-4.2, 6.32, 39.21], [1.06, 6.31, 38.26], [-1.56, 3.7, 37.05], [-1.55, 8.95, 37.06], [0.33, 2.9, 37.05], [-3.46, 4.49, 37.03], [4.5, 5.58, 37.05], [-2.34, 7.06, 37.04], [1.05, 1.09, 34.91], [-0.65, 1.87, 34.6], [0.26, 9.91, 34.55], [-2.51, 5.55, 34.53], [1.84, 2.79, 34.6], [1.04, 1.12, 33.06]], "largest_force_eV_per_A": 0.074}, "notes_on_the_results": {"known_limit": "An outer plane is only partly filled on Cu₂ZnGeS₄(001) (which keeps Cu of a plane of Cu₂). Such a face's bare levels may be far from a real surface's, and so may the line-up where the crystals hardly bond. The comparison with measurements didn't count these among its partly filled polar planes. Our DFT code often warns that a k-mesh, which is shifted off Γ, lacks the crystal's symmetry. For 107 bulk crystals with that warning, the HSE06 gaps were within 0.1 eV of VASP's. Its effect on the slabs is untested. ", "warnings": ["In r²SCAN's narrower gaps the two crystals' bands overlap, so charge that passes between them may make the offsets too small.", "XeIF₇ relaxed to a volume 10% under that of the measured structure from which it started.", "This crystal is an adduct of XeF₂ and IF₅ molecules."]}, "run_times": ["structure search with the learned potential PET-MAD and D3 (152 atoms): 967 s on 16 vCPUs (AMD EPYC).", "r²SCAN+rVV10 potentials and edges of a bulk crystal in our DFT code, 2 runs (8 to 18 atoms): 7 to 9 s each on 16 vCPUs (AMD EPYC).", "HSE06 band edges of a bulk crystal in our DFT code, 2 runs (8 to 18 atoms): 17 to 18 s each on 16 vCPUs (AMD EPYC).", "r²SCAN+rVV10 relaxation of a slab in our DFT code, 3 runs (72 to 152 atoms): 51 to 326 s each on 16 vCPUs (AMD EPYC).", "r²SCAN+rVV10 single point of a slab in our DFT code, 3 runs (72 to 152 atoms): 46 to 539 s each on 16 vCPUs (AMD EPYC, Intel Xeon)."]}